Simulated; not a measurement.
{"material": "amorphous Al₀.₉Pr₀.₁O₁.₅ on 4H-SiC", "family": "amorphous insulators on GaN and silicon carbide", "design": {"channel": "4H-SiC", "host": "Al", "guest": "Pr", "share": 0.1, "nitrogen": 0}, "what": "one periodic stack of amorphous Al₀.₉Pr₀.₁O₁.₅ and 4H-SiC(0001), with two interfaces", "formula": "Al40Pr4C120H24O78Si120", "method": "Quenched from the melt with the learned potential PET-MAD, and partly relaxed in r²SCAN (our DFT code) with the channel's inner planes held. The barriers use this stack's line-up, HSE06 edges for the channel, and dielectric-dependent PBE0 edges for the vibrating glass. The channel is two mirrored halves, whose backs are capped with hydrogen and face each other across a gap.", "check_against_measurements": {"summary": "Barriers for holes were compared with 18 photoemission values from three groups, mostly of simple oxides on GaN. A change of insulator within one group's values was 0.63 eV off, against 1.03 eV for predicting no change, but among the metal oxides alone it was hardly better than predicting no change. Barriers for electrons failed the same check (1.6 eV off, no better than no change), and oxynitrides, the interface's own dipole and the other properties are unchecked.", "properties": {"barrier for holes": {"bar": "missed, with an error in a change of 0.63 eV, where 0.5 was allowed and predicting no change gives 1.03", "least_change_taken_as_resolved": "0.65 eV"}}, "failed": {"barrier for electrons": "an error in a change of 1.63 eV, against a bar of 0.50 and 1.60 for predicting no change"}}, "known_limit": "Against 12 measured cases on GaN and SiC, ten of this method's conduction edges were within about 0.8 eV, as often high as low. MgO's was about 3 eV too low, and that of an oxide of Al and Ti 1.5 eV too high. So a change in the barrier for electrons between insulators was no better than predicting none. Where our DFT code holds a lanthanide's 4f shell in the core, it uses pslibrary's PAW files with an added f projector. That projector was set by agreement with VASP, so a repeat in VASP isn't wholly independent.", "caveats": ["The learned potential treated Pr as La. DFT has Pr with its 4f shell in the core, so the edges leave out any 4f levels.", "By our own rule, a cell is partly crystallised if its cations' strongest Bragg peak is over half a perfect crystal's. Glassy ones have 0.15 to 0.4 of it, and some lie between.", "The hybrid's gaps of these glasses can miss those of real films by about 2 eV either way. Silica's is 9.9 eV against a measured 8.9 (Afanas'ev and Stesmans, 2000), and MgO's barriers on GaN are 2.3 eV for holes and 0.1 for electrons, against a measured 1.2 and 2.8 (Supardan and colleagues, 2019)."], "against_photoemission": "This very pair wasn't compared. In the check's Al₂O₃ on 4H-SiC, the insulator's conduction edge over the channel's valence edge is 0.82 eV below one group's measured value, and the barrier for holes is 0.71 eV above one group's measured value. This design may miss by another amount.", "quench_ps": 13.8, "partly_crystallised": false, "strongest_bragg_peak_of_the_cations": 0.152, "barriers_ev": {"electrons": 0.562, "holes": 3.29}, "r2scan_gap_at_one_k_point_ev": 2.02, "largest_force_left_ev_angstrom": 0.045, "structure_from_learned_potential": {"lattice_angstrom": [[9.228, 5.328, 0.0], [-9.228, 5.328, 0.0], [0.0, 0.0, 45.01]], "sites_fractional": [["Si", 0.0074, 0.512, 0.6077], ["Si", 0.1757, 0.8402, 0.6093], ["Si", 0.0018, 0.0014, 0.6105], ["Si", 0.1658, 0.3405, 0.6081], ["Si", 0.3391, 0.6718, 0.607], ["Si", 0.3325, 0.1735, 0.6103], ["Si", 0.4972, 0.5005, 0.6111], ["Si", 0.6684, 0.8384, 0.61], ["Si", 0.5085, 0.0125, 0.6092], ["Si", 0.6737, 0.3374, 0.608], ["Si", 0.8377, 0.6685, 0.611], ["Si", 0.8363, 0.1655, 0.6081], ["C", 0.1734, 0.6735, 0.5939], ["C", 0.3381, 0.0089, 0.5959], ["C", 0.1666, 0.1715, 0.5956], ["C", 0.3357, 0.5033, 0.5944], ["C", 0.5041, 0.841, 0.5951], ["C", 0.5033, 0.3369, 0.5965], ["C", 0.6677, 0.6682, 0.5974], ["C", 0.8359, 0.9997, 0.5948], ["C", 0.6729, 0.1722, 0.5938], ["C", 0.8376, 0.505, 0.5946], ["C", 0.0045, 0.8354, 0.5963], ["C", 0.0003, 0.3393, 0.5952], ["Si", 0.1676, 0.6679, 0.5524], ["Si", 0.334, 0.0018, 0.5534], ["Si", 0.1664, 0.1671, 0.5534], ["Si", 0.3341, 0.5003, 0.5527], ["Si", 0.501, 0.8351, 0.553], ["Si", 0.5003, 0.3339, 0.5536], ["Si", 0.6668, 0.6667, 0.5541], ["Si", 0.8336, 0.9993, 0.5531], ["Si", 0.6675, 0.1674, 0.5525], ["Si", 0.834, 0.5009, 0.5528], ["Si", 0.0005, 0.8335, 0.5537], ["Si", 0.9998, 0.3343, 0.5529], ["C", 0.1667, 0.5, 0.539], ["C", 0.3333, 0.8333, 0.539], ["C", 0.1667, 1.0, 0.539], ["C", 0.3333, 0.3333, 0.539], ["C", 0.5, 0.6667, 0.539], ["C", 0.5, 0.1667, 0.539], ["C", 0.6667, 0.5, 0.539], ["C", 0.8333, 0.8333, 0.539], ["C", 0.6667, 1.0, 0.539], ["C", 0.8333, 0.3333, 0.539], ["C", 0.0, 0.6667, 0.539], ["C", 0.0, 0.1667, 0.539], ["Si", 0.1667, 0.5, 0.497], ["Si", 0.3333, 0.8333, 0.497], ["Si", 0.1667, 1.0, 0.497], ["Si", 0.3333, 0.3333, 0.497], ["Si", 0.5, 0.6667, 0.497], ["Si", 0.5, 0.1667, 0.497], ["Si", 0.6667, 0.5, 0.497], ["Si", 0.8333, 0.8333, 0.497], ["Si", 0.6667, 1.0, 0.497], ["Si", 0.8333, 0.3333, 0.497], ["Si", 0.0, 0.6667, 0.497], ["Si", 0.0, 0.1667, 0.497], ["C", 0.1667, 0.6667, 0.483], ["C", 0.3333, 0.0, 0.483], ["C", 0.1667, 0.1667, 0.483], ["C", 0.3333, 0.5, 0.483], ["C", 0.5, 0.8333, 0.483], ["C", 0.5, 0.3333, 0.483], ["C", 0.6667, 0.6667, 0.483], ["C", 0.8333, 0.0, 0.483], ["C", 0.6667, 0.1667, 0.483], ["C", 0.8333, 0.5, 0.483], ["C", 0.0, 0.8333, 0.483], ["C", 0.0, 0.3333, 0.483], ["Si", 0.1667, 0.6667, 0.441], ["Si", 0.3333, 0.0, 0.441], ["Si", 0.1667, 0.1667, 0.441], ["Si", 0.3333, 0.5, 0.441], ["Si", 0.5, 0.8333, 0.441], ["Si", 0.5, 0.3333, 0.441], ["Si", 0.6667, 0.6667, 0.441], ["Si", 0.8333, 0.0, 0.441], ["Si", 0.6667, 0.1667, 0.441], ["Si", 0.8333, 0.5, 0.441], ["Si", 0.0, 0.8333, 0.441], ["Si", 0.0, 0.3333, 0.441], ["C", 1.0, 0.5, 0.4272], ["C", 0.1667, 0.8333, 0.4272], ["C", 0.0, 0.0, 0.4272], ["C", 0.1667, 0.3333, 0.4272], ["C", 0.3333, 0.6667, 0.4272], ["C", 0.3333, 0.1667, 0.4272], ["C", 0.5, 0.5, 0.4272], ["C", 0.6667, 0.8333, 0.4272], ["C", 0.5, 1.0, 0.4272], ["C", 0.6667, 0.3333, 0.4272], ["C", 0.8333, 0.6667, 0.4272], ["C", 0.8333, 0.1667, 0.4272], ["Si", 1.0, 0.5, 0.3851], ["Si", 0.1667, 0.8333, 0.3851], ["Si", 0.0, 0.0, 0.3851], ["Si", 0.1667, 0.3333, 0.3851], ["Si", 0.3333, 0.6667, 0.3851], ["Si", 0.3333, 0.1667, 0.3851], ["Si", 0.5, 0.5, 0.3851], ["Si", 0.6667, 0.8333, 0.3851], ["Si", 0.5, 1.0, 0.3851], ["Si", 0.6667, 0.3333, 0.3851], ["Si", 0.8333, 0.6667, 0.3851], ["Si", 0.8333, 0.1667, 0.3851], ["C", 0.1667, 0.6667, 0.3711], ["C", 0.3333, 0.0, 0.3711], ["C", 0.1667, 0.1667, 0.3711], ["C", 0.3333, 0.5, 0.3711], ["C", 0.5, 0.8333, 0.3711], ["C", 0.5, 0.3333, 0.3711], ["C", 0.6667, 0.6667, 0.3711], ["C", 0.8333, 0.0, 0.3711], ["C", 0.6667, 0.1667, 0.3711], ["C", 0.8333, 0.5, 0.3711], ["C", 0.0, 0.8333, 0.3711], ["C", 0.0, 0.3333, 0.3711], ["H", 0.1667, 0.6667, 0.3473], ["H", 0.3333, 0.0, 0.3473], ["H", 0.1667, 0.1667, 0.3473], ["H", 0.3333, 0.5, 0.3473], ["H", 0.5, 0.8333, 0.3473], ["H", 0.5, 0.3333, 0.3473], ["H", 0.6667, 0.6667, 0.3473], ["H", 0.8333, 0.0, 0.3473], ["H", 0.6667, 0.1667, 0.3473], ["H", 0.8333, 0.5, 0.3473], ["H", 0.0, 0.8333, 0.3473], ["H", 0.0, 0.3333, 0.3473], ["Si", 0.9998, 0.5018, 0.9993], ["Si", 0.167, 0.8377, 0.9995], ["Si", 0.996, 0.9985, 0.9995], ["Si", 0.1647, 0.3313, 1.0], ["Si", 0.331, 0.6662, 0.9993], ["Si", 0.3329, 0.1705, 0.9994], ["Si", 0.5007, 0.4998, 0.9992], ["Si", 0.6651, 0.8357, 0.9992], ["Si", 0.497, 0.0013, 0.0005], ["Si", 0.664, 0.3357, 0.0027], ["Si", 0.835, 0.667, 0.9993], ["Si", 0.8274, 0.1677, 0.0012], ["C", 0.165, 0.6684, 0.0133], ["C", 0.3324, 0.0037, 0.0137], ["C", 0.1644, 0.1659, 0.0133], ["C", 0.3315, 0.4985, 0.013], ["C", 0.4977, 0.8337, 0.0135], ["C", 0.4974, 0.334, 0.015], ["C", 0.6672, 0.6688, 0.0128], ["C", 0.8315, 0.0023, 0.0136], ["C", 0.6641, 0.1674, 0.0151], ["C", 0.8341, 0.501, 0.0141], ["C", 0.999, 0.8346, 0.0138], ["C", 0.9991, 0.3335, 0.0134], ["Si", 0.1662, 0.6671, 0.0555], ["Si", 0.3331, 0.0008, 0.0557], ["Si", 0.1665, 0.1665, 0.0557], ["Si", 0.333, 0.4995, 0.0555], ["Si", 0.4995, 0.8331, 0.0556], ["Si", 0.4991, 0.3333, 0.0563], ["Si", 0.6668, 0.6671, 0.0553], ["Si", 0.833, 0.0002, 0.0558], ["Si", 0.6661, 0.1664, 0.0566], ["Si", 0.834, 0.5007, 0.056], ["Si", 0.9997, 0.8335, 0.0557], ["Si", 0.0001, 0.3335, 0.0559], ["C", 0.1667, 0.5, 0.0698], ["C", 0.3333, 0.8333, 0.0698], ["C", 0.1667, 1.0, 0.0698], ["C", 0.3333, 0.3333, 0.0698], ["C", 0.5, 0.6667, 0.0698], ["C", 0.5, 0.1667, 0.0698], ["C", 0.6667, 0.5, 0.0698], ["C", 0.8333, 0.8333, 0.0698], ["C", 0.6667, 1.0, 0.0698], ["C", 0.8333, 0.3333, 0.0698], ["C", 0.0, 0.6667, 0.0698], ["C", 0.0, 0.1667, 0.0698], ["Si", 0.1667, 0.5, 0.1119], ["Si", 0.3333, 0.8333, 0.1119], ["Si", 0.1667, 1.0, 0.1119], ["Si", 0.3333, 0.3333, 0.1119], ["Si", 0.5, 0.6667, 0.1119], ["Si", 0.5, 0.1667, 0.1119], ["Si", 0.6667, 0.5, 0.1119], ["Si", 0.8333, 0.8333, 0.1119], ["Si", 0.6667, 1.0, 0.1119], ["Si", 0.8333, 0.3333, 0.1119], ["Si", 0.0, 0.6667, 0.1119], ["Si", 0.0, 0.1667, 0.1119], ["C", 0.1667, 0.6667, 0.1259], ["C", 0.3333, 0.0, 0.1259], ["C", 0.1667, 0.1667, 0.1259], ["C", 0.3333, 0.5, 0.1259], ["C", 0.5, 0.8333, 0.1259], ["C", 0.5, 0.3333, 0.1259], ["C", 0.6667, 0.6667, 0.1259], ["C", 0.8333, 0.0, 0.1259], ["C", 0.6667, 0.1667, 0.1259], ["C", 0.8333, 0.5, 0.1259], ["C", 0.0, 0.8333, 0.1259], ["C", 0.0, 0.3333, 0.1259], ["Si", 0.1667, 0.6667, 0.1678], ["Si", 0.3333, 0.0, 0.1678], ["Si", 0.1667, 0.1667, 0.1678], ["Si", 0.3333, 0.5, 0.1678], ["Si", 0.5, 0.8333, 0.1678], ["Si", 0.5, 0.3333, 0.1678], ["Si", 0.6667, 0.6667, 0.1678], ["Si", 0.8333, 0.0, 0.1678], ["Si", 0.6667, 0.1667, 0.1678], ["Si", 0.8333, 0.5, 0.1678], ["Si", 0.0, 0.8333, 0.1678], ["Si", 0.0, 0.3333, 0.1678], ["C", 1.0, 0.5, 0.1817], ["C", 0.1667, 0.8333, 0.1817], ["C", 0.0, 0.0, 0.1817], ["C", 0.1667, 0.3333, 0.1817], ["C", 0.3333, 0.6667, 0.1817], ["C", 0.3333, 0.1667, 0.1817], ["C", 0.5, 0.5, 0.1817], ["C", 0.6667, 0.8333, 0.1817], ["C", 0.5, 1.0, 0.1817], ["C", 0.6667, 0.3333, 0.1817], ["C", 0.8333, 0.6667, 0.1817], ["C", 0.8333, 0.1667, 0.1817], ["Si", 1.0, 0.5, 0.2238], ["Si", 0.1667, 0.8333, 0.2238], ["Si", 0.0, 0.0, 0.2238], ["Si", 0.1667, 0.3333, 0.2238], ["Si", 0.3333, 0.6667, 0.2238], ["Si", 0.3333, 0.1667, 0.2238], ["Si", 0.5, 0.5, 0.2238], ["Si", 0.6667, 0.8333, 0.2238], ["Si", 0.5, 1.0, 0.2238], ["Si", 0.6667, 0.3333, 0.2238], ["Si", 0.8333, 0.6667, 0.2238], ["Si", 0.8333, 0.1667, 0.2238], ["C", 0.1667, 0.6667, 0.2378], ["C", 0.3333, 0.0, 0.2378], ["C", 0.1667, 0.1667, 0.2378], ["C", 0.3333, 0.5, 0.2378], ["C", 0.5, 0.8333, 0.2378], ["C", 0.5, 0.3333, 0.2378], ["C", 0.6667, 0.6667, 0.2378], ["C", 0.8333, 0.0, 0.2378], ["C", 0.6667, 0.1667, 0.2378], ["C", 0.8333, 0.5, 0.2378], ["C", 0.0, 0.8333, 0.2378], ["C", 0.0, 0.3333, 0.2378], ["H", 0.1667, 0.6667, 0.2615], ["H", 0.3333, 0.0, 0.2615], ["H", 0.1667, 0.1667, 0.2615], ["H", 0.3333, 0.5, 0.2615], ["H", 0.5, 0.8333, 0.2615], ["H", 0.5, 0.3333, 0.2615], ["H", 0.6667, 0.6667, 0.2615], ["H", 0.8333, 0.0, 0.2615], ["H", 0.6667, 0.1667, 0.2615], ["H", 0.8333, 0.5, 0.2615], ["H", 0.0, 0.8333, 0.2615], ["H", 0.0, 0.3333, 0.2615], ["O", 0.2037, 0.8412, 0.6454], ["Al", 0.069, 0.3792, 0.6786], ["O", 0.1065, 0.1203, 0.9112], ["O", 0.681, 0.5274, 0.9158], ["O", 0.1652, 0.2994, 0.6953], ["O", 0.6737, 0.1044, 0.8145], ["O", 0.5937, 0.5028, 0.8041], ["O", 0.2922, 0.6963, 0.755], ["O", 0.155, 0.0574, 0.7163], ["O", 0.989, 0.9611, 0.8492], ["O", 0.6065, 0.0116, 0.7573], ["O", 0.6268, 0.0291, 0.9138], ["O", 0.8458, 0.0564, 0.7233], ["Al", 0.8686, 0.63, 0.9271], ["Pr", 0.5048, 0.5539, 0.882], ["Al", 0.3163, 0.6614, 0.9264], ["O", 0.9444, 0.3261, 0.7987], ["O", 0.5347, 0.0478, 0.6449], ["Al", 0.1349, 0.8948, 0.732], ["O", 0.9338, 0.7851, 0.7264], ["O", 0.1438, 0.3136, 0.9611], ["Al", 0.4958, 0.052, 0.8282], ["O", 0.458, 0.1961, 0.8314], ["O", 0.6984, 0.3407, 0.6451], ["Al", 0.2764, 0.7094, 0.7178], ["Al", 0.8037, 0.353, 0.7777], ["Al", 0.7167, 0.1952, 0.6637], ["Pr", 0.2308, 0.1283, 0.8642], ["O", 0.8413, 0.6477, 0.647], ["O", 0.4948, 0.7212, 0.9121], ["O", 0.1178, 0.2576, 0.7549], ["Al", 0.5403, 0.3751, 0.9393], ["Al", 0.6071, 0.3722, 0.8278], ["O", 0.5974, 0.2704, 0.7697], ["Al", 0.8295, 0.2696, 0.8332], ["O", 0.1572, 0.1289, 0.8082], ["O", 0.1208, 0.8287, 0.77], ["Al", 0.4802, 0.0735, 0.7642], ["O", 0.8371, 0.2624, 0.7482], ["Al", 0.3065, 0.3304, 0.6661], ["O", 0.6946, 0.7422, 0.852], ["Al", 0.7748, 0.1481, 0.8892], ["O", 0.8182, 0.1871, 0.9634], ["Al", 0.711, 0.3952, 0.8905], ["O", 0.9926, 0.0011, 0.9634], ["O", 0.5884, 0.6732, 0.6937], ["Al", 0.7153, 0.1107, 0.7263], ["Al", 0.8205, 0.6021, 0.7322], ["O", 0.175, 0.8507, 0.9639], ["Al", 0.2375, 0.2457, 0.726], ["O", 0.3955, 0.9533, 0.7963], ["Al", 0.1012, 0.4702, 0.816], ["Pr", 0.8681, 0.9, 0.6874], ["O", 0.1868, 0.5109, 0.9072], ["Al", 0.6437, 0.172, 0.9465], ["O", 0.5082, 0.0194, 0.9644], ["O", 0.3393, 0.6734, 0.6439], ["O", 0.4569, 0.9567, 0.8602], ["O", 0.614, 0.7935, 0.798], ["Al", 0.9692, 0.957, 0.9265], ["O", 0.0003, 0.4849, 0.9627], ["O", 0.8827, 0.7746, 0.8029], ["O", 0.6233, 0.1335, 0.6978], ["Al", 0.1953, 0.6916, 0.6647], ["Al", 0.5782, 0.5095, 0.7023], ["O", 0.6342, 0.5392, 0.7414], ["Al", 0.8452, 0.4938, 0.6653], ["O", 0.9242, 0.2789, 0.9106], ["O", 0.4636, 0.4838, 0.6473], ["O", 0.1644, 0.3546, 0.6447], ["O", 0.0253, 0.547, 0.6448], ["O", 0.385, 0.3444, 0.9128], ["Al", 0.5444, 0.4084, 0.7682], ["O", 0.6217, 0.4401, 0.863], ["O", 0.3605, 0.316, 0.762], ["Al", 0.9342, 0.1672, 0.7562], ["O", 0.8037, 0.9048, 0.9068], ["Al", 0.4349, 0.9727, 0.8967], ["O", 0.9972, 0.9936, 0.6462], ["O", 0.8731, 0.5401, 0.7644], ["O", 0.3483, 0.0095, 0.7377], ["O", 0.596, 0.2543, 0.9165], ["Al", 0.2553, 0.7843, 0.782], ["Al", 0.2223, 0.2928, 0.7879], ["Al", 0.2371, 0.2411, 0.9372], ["O", 0.4128, 0.3404, 0.7003], ["O", 0.5019, 0.4834, 0.9637], ["O", 0.3217, 0.1861, 0.647], ["O", 0.1138, 0.6439, 0.8062], ["Al", 0.6802, 0.9713, 0.7899], ["O", 0.333, 0.1899, 0.9625], ["Al", 0.4998, 0.7335, 0.6694], ["O", 0.8478, 0.6612, 0.9637], ["Al", 0.6887, 0.699, 0.8129], ["O", 0.0128, 0.4141, 0.8515], ["O", 0.7711, 0.3915, 0.8161], ["Al", 0.9906, 0.3294, 0.9474], ["Al", 0.0209, 0.45, 0.8896], ["O", 0.7545, 0.5135, 0.6974], ["O", 0.3279, 0.6581, 0.9639], ["O", 0.8879, 0.3512, 0.6815], ["Al", 0.9781, 0.6851, 0.7895], ["O", 0.302, 0.8087, 0.9142], ["O", 0.0057, 0.8143, 0.9164], ["Al", 0.1935, 0.8803, 0.9266], ["O", 0.1725, 0.7906, 0.7039], ["O", 0.6542, 0.8365, 0.6465], ["Al", 0.6431, 0.8714, 0.9274], ["O", 0.8747, 0.0375, 0.787], ["Pr", 0.3709, 0.0362, 0.6845], ["Al", 0.9811, 0.9792, 0.809], ["O", 0.8205, 0.0768, 0.8598], ["O", 0.1746, 0.5592, 0.6927], ["O", 0.4167, 0.8094, 0.6919], ["O", 0.6522, 0.3274, 0.9661], ["O", 0.3035, 0.0301, 0.9024], ["O", 0.7392, 0.2663, 0.8685], ["O", 0.8305, 0.1514, 0.6439], ["Al", 0.8221, 0.9154, 0.8658], ["O", 0.6739, 0.8512, 0.9634], ["O", 0.2402, 0.4309, 0.8118], ["O", 0.9042, 0.5188, 0.9014]]}, "structure_after_r2scan": {"lattice_angstrom": [[9.228, 5.328, 0.0], [-9.228, 5.328, 0.0], [0.0, 0.0, 45.01]], "sites_fractional": [["Si", 0.0051, 0.5077, 0.6072], ["Si", 0.1739, 0.8366, 0.6091], ["Si", 0.9996, 0.9978, 0.6105], ["Si", 0.1641, 0.3364, 0.608], ["Si", 0.3379, 0.6695, 0.6074], ["Si", 0.3307, 0.1681, 0.6099], ["Si", 0.4943, 0.4956, 0.6109], ["Si", 0.6672, 0.8344, 0.61], ["Si", 0.5067, 0.0089, 0.6091], ["Si", 0.6716, 0.3331, 0.6077], ["Si", 0.8359, 0.6652, 0.6109], ["Si", 0.834, 0.1621, 0.6079], ["C", 0.1719, 0.6701, 0.594], ["C", 0.3363, 0.0047, 0.5956], ["C", 0.1653, 0.1683, 0.5956], ["C", 0.3338, 0.5009, 0.5945], ["C", 0.5031, 0.838, 0.5953], ["C", 0.5017, 0.3332, 0.5964], ["C", 0.6661, 0.6646, 0.5975], ["C", 0.8343, 0.9967, 0.5948], ["C", 0.6709, 0.1688, 0.5935], ["C", 0.8355, 0.5019, 0.5946], ["C", 0.0029, 0.8322, 0.5963], ["C", 0.9989, 0.3358, 0.5951], ["Si", 0.1676, 0.6674, 0.5525], ["Si", 0.3337, 0.0011, 0.5533], ["Si", 0.1661, 0.1665, 0.5534], ["Si", 0.3337, 0.5001, 0.5528], ["Si", 0.5009, 0.8346, 0.5532], ["Si", 0.5001, 0.3333, 0.5535], ["Si", 0.6665, 0.666, 0.5541], ["Si", 0.8332, 0.9987, 0.5531], ["Si", 0.6672, 0.1668, 0.5524], ["Si", 0.8336, 0.5005, 0.5528], ["Si", 0.0003, 0.8329, 0.5538], ["Si", 0.9995, 0.3337, 0.5529], ["C", 0.1667, 0.5, 0.539], ["C", 0.3333, 0.8333, 0.539], ["C", 0.1667, 1.0, 0.539], ["C", 0.3333, 0.3333, 0.539], ["C", 0.5, 0.6667, 0.539], ["C", 0.5, 0.1667, 0.539], ["C", 0.6667, 0.5, 0.539], ["C", 0.8333, 0.8333, 0.539], ["C", 0.6667, 1.0, 0.539], ["C", 0.8333, 0.3333, 0.539], ["C", 0.0, 0.6667, 0.539], ["C", 0.0, 0.1667, 0.539], ["Si", 0.1667, 0.5, 0.497], ["Si", 0.3333, 0.8333, 0.497], ["Si", 0.1667, 1.0, 0.497], ["Si", 0.3333, 0.3333, 0.497], ["Si", 0.5, 0.6667, 0.497], ["Si", 0.5, 0.1667, 0.497], ["Si", 0.6667, 0.5, 0.497], ["Si", 0.8333, 0.8333, 0.497], ["Si", 0.6667, 1.0, 0.497], ["Si", 0.8333, 0.3333, 0.497], ["Si", 0.0, 0.6667, 0.497], ["Si", 0.0, 0.1667, 0.497], ["C", 0.1667, 0.6667, 0.483], ["C", 0.3333, 0.0, 0.483], ["C", 0.1667, 0.1667, 0.483], ["C", 0.3333, 0.5, 0.483], ["C", 0.5, 0.8333, 0.483], ["C", 0.5, 0.3333, 0.483], ["C", 0.6667, 0.6667, 0.483], ["C", 0.8333, 0.0, 0.483], ["C", 0.6667, 0.1667, 0.483], ["C", 0.8333, 0.5, 0.483], ["C", 0.0, 0.8333, 0.483], ["C", 0.0, 0.3333, 0.483], ["Si", 0.1667, 0.6667, 0.441], ["Si", 0.3333, 0.0, 0.441], ["Si", 0.1667, 0.1667, 0.441], ["Si", 0.3333, 0.5, 0.441], ["Si", 0.5, 0.8333, 0.441], ["Si", 0.5, 0.3333, 0.441], ["Si", 0.6667, 0.6667, 0.441], ["Si", 0.8333, 0.0, 0.441], ["Si", 0.6667, 0.1667, 0.441], ["Si", 0.8333, 0.5, 0.441], ["Si", 0.0, 0.8333, 0.441], ["Si", 0.0, 0.3333, 0.441], ["C", 1.0, 0.5, 0.4272], ["C", 0.1667, 0.8333, 0.4272], ["C", 0.0, 0.0, 0.4272], ["C", 0.1667, 0.3333, 0.4272], ["C", 0.3333, 0.6667, 0.4272], ["C", 0.3333, 0.1667, 0.4272], ["C", 0.5, 0.5, 0.4272], ["C", 0.6667, 0.8333, 0.4272], ["C", 0.5, 1.0, 0.4272], ["C", 0.6667, 0.3333, 0.4272], ["C", 0.8333, 0.6667, 0.4272], ["C", 0.8333, 0.1667, 0.4272], ["Si", 1.0, 0.5, 0.3851], ["Si", 0.1667, 0.8333, 0.3851], ["Si", 0.0, 0.0, 0.3851], ["Si", 0.1667, 0.3333, 0.3851], ["Si", 0.3333, 0.6667, 0.3851], ["Si", 0.3333, 0.1667, 0.3851], ["Si", 0.5, 0.5, 0.3851], ["Si", 0.6667, 0.8333, 0.3851], ["Si", 0.5, 1.0, 0.3851], ["Si", 0.6667, 0.3333, 0.3851], ["Si", 0.8333, 0.6667, 0.3851], ["Si", 0.8333, 0.1667, 0.3851], ["C", 0.1667, 0.6667, 0.3711], ["C", 0.3333, 0.0, 0.3711], ["C", 0.1667, 0.1667, 0.3711], ["C", 0.3333, 0.5, 0.3711], ["C", 0.5, 0.8333, 0.3711], ["C", 0.5, 0.3333, 0.3711], ["C", 0.6667, 0.6667, 0.3711], ["C", 0.8333, 0.0, 0.3711], ["C", 0.6667, 0.1667, 0.3711], ["C", 0.8333, 0.5, 0.3711], ["C", 0.0, 0.8333, 0.3711], ["C", 0.0, 0.3333, 0.3711], ["H", 0.1667, 0.6667, 0.3473], ["H", 0.3333, 0.0, 0.3473], ["H", 0.1667, 0.1667, 0.3473], ["H", 0.3333, 0.5, 0.3473], ["H", 0.5, 0.8333, 0.3473], ["H", 0.5, 0.3333, 0.3473], ["H", 0.6667, 0.6667, 0.3473], ["H", 0.8333, 0.0, 0.3473], ["H", 0.6667, 0.1667, 0.3473], ["H", 0.8333, 0.5, 0.3473], ["H", 0.0, 0.8333, 0.3473], ["H", 0.0, 0.3333, 0.3473], ["Si", 0.9979, 0.4986, 0.9993], ["Si", 0.1659, 0.8346, 0.9991], ["Si", 0.9952, 0.9953, 0.9992], ["Si", 0.1634, 0.328, 0.9999], ["Si", 0.3298, 0.6632, 0.0], ["Si", 0.3328, 0.1677, 0.9996], ["Si", 0.4995, 0.4971, 0.9989], ["Si", 0.6641, 0.8326, 0.9992], ["Si", 0.4966, 0.9978, 0.0005], ["Si", 0.6628, 0.3326, 0.0029], ["Si", 0.8327, 0.6636, 0.9992], ["Si", 0.8282, 0.1669, 0.0007], ["C", 0.1638, 0.6661, 0.0133], ["C", 0.3316, 0.0007, 0.0135], ["C", 0.1637, 0.163, 0.0131], ["C", 0.3306, 0.4956, 0.013], ["C", 0.4972, 0.8309, 0.0136], ["C", 0.4966, 0.3319, 0.015], ["C", 0.6658, 0.6661, 0.0128], ["C", 0.8311, 0.0003, 0.0131], ["C", 0.6638, 0.1651, 0.015], ["C", 0.8325, 0.4984, 0.0141], ["C", 0.9978, 0.8316, 0.0134], ["C", 0.999, 0.3317, 0.0134], ["Si", 0.1658, 0.6666, 0.0555], ["Si", 0.333, 0.0003, 0.0557], ["Si", 0.1663, 0.1659, 0.0556], ["Si", 0.3328, 0.4988, 0.0555], ["Si", 0.4995, 0.8328, 0.0557], ["Si", 0.4989, 0.3329, 0.0563], ["Si", 0.6664, 0.6665, 0.0552], ["Si", 0.8329, 1.0, 0.0556], ["Si", 0.6661, 0.166, 0.0565], ["Si", 0.8337, 0.5002, 0.056], ["Si", 0.9995, 0.8329, 0.0555], ["Si", 0.0001, 0.3331, 0.0558], ["C", 0.1667, 0.5, 0.0698], ["C", 0.3333, 0.8333, 0.0698], ["C", 0.1667, 1.0, 0.0698], ["C", 0.3333, 0.3333, 0.0698], ["C", 0.5, 0.6667, 0.0698], ["C", 0.5, 0.1667, 0.0698], ["C", 0.6667, 0.5, 0.0698], ["C", 0.8333, 0.8333, 0.0698], ["C", 0.6667, 1.0, 0.0698], ["C", 0.8333, 0.3333, 0.0698], ["C", 0.0, 0.6667, 0.0698], ["C", 0.0, 0.1667, 0.0698], ["Si", 0.1667, 0.5, 0.1119], ["Si", 0.3333, 0.8333, 0.1119], ["Si", 0.1667, 1.0, 0.1119], ["Si", 0.3333, 0.3333, 0.1119], ["Si", 0.5, 0.6667, 0.1119], ["Si", 0.5, 0.1667, 0.1119], ["Si", 0.6667, 0.5, 0.1119], ["Si", 0.8333, 0.8333, 0.1119], ["Si", 0.6667, 1.0, 0.1119], ["Si", 0.8333, 0.3333, 0.1119], ["Si", 0.0, 0.6667, 0.1119], ["Si", 0.0, 0.1667, 0.1119], ["C", 0.1667, 0.6667, 0.1259], ["C", 0.3333, 0.0, 0.1259], ["C", 0.1667, 0.1667, 0.1259], ["C", 0.3333, 0.5, 0.1259], ["C", 0.5, 0.8333, 0.1259], ["C", 0.5, 0.3333, 0.1259], ["C", 0.6667, 0.6667, 0.1259], ["C", 0.8333, 0.0, 0.1259], ["C", 0.6667, 0.1667, 0.1259], ["C", 0.8333, 0.5, 0.1259], ["C", 0.0, 0.8333, 0.1259], ["C", 0.0, 0.3333, 0.1259], ["Si", 0.1667, 0.6667, 0.1678], ["Si", 0.3333, 0.0, 0.1678], ["Si", 0.1667, 0.1667, 0.1678], ["Si", 0.3333, 0.5, 0.1678], ["Si", 0.5, 0.8333, 0.1678], ["Si", 0.5, 0.3333, 0.1678], ["Si", 0.6667, 0.6667, 0.1678], ["Si", 0.8333, 0.0, 0.1678], ["Si", 0.6667, 0.1667, 0.1678], ["Si", 0.8333, 0.5, 0.1678], ["Si", 0.0, 0.8333, 0.1678], ["Si", 0.0, 0.3333, 0.1678], ["C", 1.0, 0.5, 0.1817], ["C", 0.1667, 0.8333, 0.1817], ["C", 0.0, 0.0, 0.1817], ["C", 0.1667, 0.3333, 0.1817], ["C", 0.3333, 0.6667, 0.1817], ["C", 0.3333, 0.1667, 0.1817], ["C", 0.5, 0.5, 0.1817], ["C", 0.6667, 0.8333, 0.1817], ["C", 0.5, 1.0, 0.1817], ["C", 0.6667, 0.3333, 0.1817], ["C", 0.8333, 0.6667, 0.1817], ["C", 0.8333, 0.1667, 0.1817], ["Si", 1.0, 0.5, 0.2238], ["Si", 0.1667, 0.8333, 0.2238], ["Si", 0.0, 0.0, 0.2238], ["Si", 0.1667, 0.3333, 0.2238], ["Si", 0.3333, 0.6667, 0.2238], ["Si", 0.3333, 0.1667, 0.2238], ["Si", 0.5, 0.5, 0.2238], ["Si", 0.6667, 0.8333, 0.2238], ["Si", 0.5, 1.0, 0.2238], ["Si", 0.6667, 0.3333, 0.2238], ["Si", 0.8333, 0.6667, 0.2238], ["Si", 0.8333, 0.1667, 0.2238], ["C", 0.1667, 0.6667, 0.2378], ["C", 0.3333, 0.0, 0.2378], ["C", 0.1667, 0.1667, 0.2378], ["C", 0.3333, 0.5, 0.2378], ["C", 0.5, 0.8333, 0.2378], ["C", 0.5, 0.3333, 0.2378], ["C", 0.6667, 0.6667, 0.2378], ["C", 0.8333, 0.0, 0.2378], ["C", 0.6667, 0.1667, 0.2378], ["C", 0.8333, 0.5, 0.2378], ["C", 0.0, 0.8333, 0.2378], ["C", 0.0, 0.3333, 0.2378], ["H", 0.1667, 0.6667, 0.2615], ["H", 0.3333, 0.0, 0.2615], ["H", 0.1667, 0.1667, 0.2615], ["H", 0.3333, 0.5, 0.2615], ["H", 0.5, 0.8333, 0.2615], ["H", 0.5, 0.3333, 0.2615], ["H", 0.6667, 0.6667, 0.2615], ["H", 0.8333, 0.0, 0.2615], ["H", 0.6667, 0.1667, 0.2615], ["H", 0.8333, 0.5, 0.2615], ["H", 0.0, 0.8333, 0.2615], ["H", 0.0, 0.3333, 0.2615], ["O", 0.2007, 0.8342, 0.6453], ["Al", 0.0668, 0.3648, 0.6788], ["O", 0.0969, 0.0972, 0.9104], ["O", 0.6719, 0.5055, 0.9163], ["O", 0.1602, 0.2815, 0.6953], ["O", 0.6576, 0.0664, 0.8139], ["O", 0.5812, 0.4678, 0.8037], ["O", 0.2833, 0.6677, 0.7538], ["O", 0.1502, 0.0298, 0.714], ["O", 0.9762, 0.936, 0.8483], ["O", 0.5896, 0.9737, 0.7566], ["O", 0.6115, 0.0011, 0.9126], ["O", 0.8259, 0.0151, 0.7208], ["Al", 0.8599, 0.6084, 0.9279], ["Pr", 0.515, 0.5404, 0.885], ["Al", 0.2996, 0.6377, 0.9278], ["O", 0.93, 0.2905, 0.7996], ["O", 0.5307, 0.0434, 0.6448], ["Al", 0.1303, 0.8674, 0.7308], ["O", 0.9307, 0.7528, 0.7247], ["O", 0.1408, 0.3048, 0.9611], ["Al", 0.4805, 0.0158, 0.828], ["O", 0.4441, 0.1614, 0.8323], ["O", 0.698, 0.3344, 0.6447], ["Al", 0.2848, 0.6942, 0.7167], ["Al", 0.7915, 0.3153, 0.7775], ["Al", 0.713, 0.1878, 0.6641], ["Pr", 0.2183, 0.1024, 0.863], ["O", 0.8386, 0.6439, 0.6474], ["O", 0.4771, 0.6985, 0.9129], ["O", 0.1012, 0.2135, 0.7538], ["Al", 0.5229, 0.3522, 0.9409], ["Al", 0.5939, 0.3382, 0.8279], ["O", 0.5837, 0.2357, 0.7692], ["Al", 0.8136, 0.2306, 0.8333], ["O", 0.1468, 0.0897, 0.8066], ["O", 0.1081, 0.7934, 0.7688], ["Al", 0.4672, 0.0397, 0.7639], ["O", 0.822, 0.2186, 0.7485], ["Al", 0.3011, 0.3162, 0.6657], ["O", 0.6865, 0.7175, 0.8513], ["Al", 0.7616, 0.1221, 0.8894], ["O", 0.8207, 0.1889, 0.9632], ["Al", 0.6982, 0.3696, 0.8906], ["O", 0.9951, 0.9965, 0.9629], ["O", 0.5901, 0.6532, 0.6928], ["Al", 0.696, 0.0709, 0.7251], ["Al", 0.8116, 0.5716, 0.732], ["O", 0.1741, 0.847, 0.9634], ["Al", 0.2276, 0.2168, 0.7248], ["O", 0.3801, 0.9199, 0.7959], ["Al", 0.0887, 0.4343, 0.8157], ["Pr", 0.8573, 0.8612, 0.685], ["O", 0.1493, 0.4767, 0.9143], ["Al", 0.6451, 0.1662, 0.9477], ["O", 0.509, 0.0123, 0.9645], ["O", 0.3392, 0.6734, 0.6445], ["O", 0.4437, 0.9183, 0.8597], ["O", 0.6004, 0.7569, 0.7973], ["Al", 0.9566, 0.936, 0.9267], ["O", 0.9945, 0.4821, 0.9628], ["O", 0.8715, 0.7389, 0.8026], ["O", 0.6182, 0.1222, 0.698], ["Al", 0.1844, 0.6785, 0.6643], ["Al", 0.5715, 0.4867, 0.702], ["O", 0.6255, 0.5091, 0.7412], ["Al", 0.843, 0.4849, 0.6647], ["O", 0.9081, 0.2534, 0.9105], ["O", 0.4566, 0.4735, 0.647], ["O", 0.1612, 0.3449, 0.6448], ["O", 0.0195, 0.541, 0.6443], ["O", 0.3714, 0.3267, 0.9128], ["Al", 0.5329, 0.3754, 0.7676], ["O", 0.6113, 0.4129, 0.8626], ["O", 0.3488, 0.2849, 0.7607], ["Al", 0.9174, 0.1207, 0.7535], ["O", 0.7898, 0.8812, 0.9062], ["Al", 0.4216, 0.9415, 0.8959], ["O", 0.9925, 0.9865, 0.6461], ["O", 0.8615, 0.5039, 0.7638], ["O", 0.3366, 0.9781, 0.7373], ["O", 0.5868, 0.2342, 0.9172], ["Al", 0.2429, 0.7504, 0.7812], ["Al", 0.208, 0.2537, 0.7866], ["Al", 0.2224, 0.2197, 0.9372], ["O", 0.4063, 0.318, 0.6995], ["O", 0.5001, 0.4784, 0.9633], ["O", 0.319, 0.1741, 0.6467], ["O", 0.1024, 0.6088, 0.8053], ["Al", 0.6648, 0.9342, 0.789], ["O", 0.3366, 0.1882, 0.9622], ["Al", 0.4998, 0.7194, 0.6697], ["O", 0.8405, 0.6548, 0.9634], ["Al", 0.6762, 0.6638, 0.8124], ["O", 0.009, 0.3888, 0.852], ["O", 0.7545, 0.352, 0.8157], ["Al", 0.0009, 0.3374, 0.9449], ["Al", 0.0016, 0.4224, 0.8894], ["O", 0.746, 0.4923, 0.6966], ["O", 0.3264, 0.6537, 0.9647], ["O", 0.8883, 0.3445, 0.6816], ["Al", 0.9668, 0.6498, 0.7887], ["O", 0.2815, 0.7788, 0.9131], ["O", 0.9941, 0.7933, 0.9161], ["Al", 0.1817, 0.8601, 0.9258], ["O", 0.1766, 0.7719, 0.7012], ["O", 0.6535, 0.8258, 0.6467], ["Al", 0.6288, 0.8499, 0.9275], ["O", 0.8599, 0.9978, 0.7854], ["Pr", 0.3654, 0.0214, 0.6836], ["Al", 0.9691, 0.9433, 0.8078], ["O", 0.8111, 0.0565, 0.8592], ["O", 0.1818, 0.5466, 0.6911], ["O", 0.4377, 0.8029, 0.6949], ["O", 0.6477, 0.3203, 0.9663], ["O", 0.2949, 0.0054, 0.9007], ["O", 0.7286, 0.2413, 0.8685], ["O", 0.8258, 0.1466, 0.6436], ["Al", 0.8107, 0.8925, 0.8651], ["O", 0.672, 0.8436, 0.9632], ["O", 0.2235, 0.3891, 0.8109], ["O", 0.8906, 0.4961, 0.901]]}, "definitions": "The barrier for holes is the channel's valence edge less the insulator's, and that for electrons is the insulator's conduction edge less the channel's. By our own rule, the glass's valence edge passes over one filled level for every 20 anions, which in oxides usually puts it 0.2 to 0.7 eV under the highest, and with nitrogen can put it further. Its conduction edge passes over up to as many empty levels that are spread over fewer than ten atoms.", "run_times": ["r²SCAN and HSE06 on the channel's crystal in our DFT code (8 atoms): 8 s on 16 vCPUs (Intel Xeon).", "melt, quench and vibrations of the glass with PET-MAD, 6 runs (120 atoms): 2,309 to 3,077 s each on 4 vCPUs (AMD EPYC).", "r²SCAN relaxation of the glass in our DFT code, 6 runs (120 atoms): 86 to 641 s each on 16 vCPUs (AMD EPYC, Intel Xeon).", "levels of the glass in our DFT code, once with HSE06 and twice with dielectric-dependent PBE0, 6 runs (120 atoms): 146 to 392 s each on 16 vCPUs (AMD EPYC, Intel Xeon).", "melt and quench of the insulator on the channel with PET-MAD, 10 runs (290 atoms): 682 to 1,990 s each on 16 vCPUs (AMD EPYC, Intel Xeon).", "r²SCAN relaxation of the stack in our DFT code, 10 runs (386 atoms): 260 to 548 s each on 16 vCPUs (Intel Xeon)."]}